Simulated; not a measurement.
{"formula": "NaMgF3", "space_group": "Pnma", "property": "the elastic constants, and the bulk, shear and Young's moduli", "method": {"name": "small strains, starting from the crystal as relaxed in r²SCAN+rVV10", "program": "our DFT code", "run_in": "r²SCAN+rVV10", "as_run": ["Our DFT code strained the relaxed crystal, in r²SCAN+rVV10."], "in_general": "The cell is strained slightly along each independent direction, its atoms are relaxed, and the elastic constants are read from the stresses, in the ground state's own method and magnetic order. The moduli are Hill's means for a dense polycrystal at 0 K. They say how a perfect crystal gives at first, and nothing of when it yields or breaks. Our DFT code, VASP or ABINIT gives the forces and stresses, and our own scripts fit the constants to them. Outside our DFT code they also relax the atoms, and they correct VASP's stress for its cutoff."}, "notes": ["Our DFT code strained the relaxed crystal, in r²SCAN+rVV10."], "values": {"bulk_modulus_in_GPa": 81, "shear_modulus_in_GPa": 48, "Young's_modulus_in_GPa": 120}, "structure": {"cell": {"a": 5.465, "b": 7.589, "c": 5.293}, "sites": [["Na", "4c", 0.0537, 0.25, 0.4856], ["Mg", "4a", 0, 0, 0], ["F", "4c", 0.4686, 0.25, 0.5965], ["F", "8d", 0.203, 0.5504, 0.6998]], "relaxed_in": "r²SCAN+rVV10", "starting_structure": "a measured one from the Crystallography Open Database"}, "notes_on_the_results": {"notes": ["Elastic constants in GPa (atoms relaxed under strains of about 1%, x along a and y in the plane of a and b): C₁₁ = 154, C₁₂ = 46.1, C₁₃ = 58.5, C₂₂ = 152, C₂₃ = 41.4, C₃₃ = 130, C₄₄ = 42.1, C₅₅ = 51.7, C₆₆ = 49.7.", "A polycrystal, by Hill's mean: bulk modulus 80.7 GPa, shear modulus 47.7 GPa, Young's modulus 120 GPa, Poisson's ratio 0.25."]}, "run_times": {"this_calculation": ["Our DFT code, r²SCAN+rVV10 relaxation in a fixed cell for the elastic constants, 7 runs (20 atoms, 90 k-points): from 7 s (1 step) to 52 s (4 steps) on 16 vCPUs, summing to 3.4 min."]}}